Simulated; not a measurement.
{"formula": "Zr2SbSe6", "space_group": "C2/m", "property": "relaxed structure and formation energy", "method": {"name": "r²SCAN+rVV10", "program": "dft", "known_error": "On layered crystals in our tests, it missed measured formation enthalpies by 0.08 eV per atom and volumes by 1.9% on average. Its competing phases and elements may have used any of our builds. Put on one zero, their energies agreed within 0.13 meV per atom in nine of ten, but about one magnetic run in fifty ended in another state."}, "notes": ["A learned potential took the relaxation's first steps, and DFT finished it. No distortion of lower symmetry was looked for, except any that an order of spins or orbitals brings, so the crystal may be unstable against one.", "The values with spin–orbit coupling rest on a further run, with no atom moved. All the others leave it out.", "The hull is built from a list of measured and predicted phases of these elements, in the same method. Most of those were relaxed by a learned potential and then loosely by DFT, which in a few left the potential's cell as it was.", "In our tests the cohesive energies of 22 transition metals missed by 0.4 eV per atom on average, and a compound carries its elements' errors in proportion.", "The states at the Fermi level are averaged over about 0.1 eV.", "A label such as Se1 counts that element's sites, in the structure's order.", "Our list of phases has no other structure of this formula, so none was compared."], "structure": {"cell": {"a": 17.107, "b": 3.771, "c": 7.628, "beta": 103.11}, "sites": [["Zr", "4i", 0.3294, 0, 0.6618], ["Sb", "2a", 0, 0, 0], ["Se", "4i", 0.166, 0, 0.0857], ["Se", "4i", 0.1691, 0, 0.5911], ["Se", "4i", 0.494, 0, 0.7347]], "relaxed_in": "r²SCAN+rVV10", "before_relaxation": {"source": "a calculated one from the Alexandria database", "space_group": "C2/m", "cell": {"a": 18.065, "b": 3.802, "c": 8.176, "beta": 107.95}, "sites": [["Zr", "4i", 0.3288, 0, 0.6604], ["Sb", "2a", 0, 0, 0], ["Se", "4i", 0.1625, 0, 0.0989], ["Se", "4i", 0.1727, 0, 0.5802], ["Se", "4i", 0.4884, 0, 0.7458]]}}, "values": {"formation_energy_eV_per_atom": -1.086, "energy_above_hull_meV_per_atom": 56, "cohesive_energy_eV_per_atom": 4.53, "band_gap_eV": 0.0, "states_at_fermi_level_per_eV_per_atom": 0.25, "unenhanced_sommerfeld_coefficient_mJ_per_K2_per_mol_of_atoms": 0.59, "density_g_per_cm3": 5.39, "volume_Å3_per_atom": 26.63, "magnetic_order": "none", "formation_energy_with_spin_orbit_eV_per_atom": -1.083, "band_gap_with_spin_orbit_eV": 0.0, "states_at_fermi_level_with_spin_orbit_per_eV_per_atom": 0.25, "dimensions_of_bonding": 2, "is_polar": false, "nearest_neighbours_Å": {"Zr–Se": 2.67, "Sb–Se": 2.75}, "neighbours": {"Zr": "6 Se at 2.67 to 2.74 Å [ZrSe₆ octahedron]", "Sb": "6 Se (4 at 2.75 and 2 at 2.77 Å) [SbSe₆ octahedron, angles 87 to 93°]", "Se1": "2 Zr at 2.68 Å and 1 Sb at 2.77 Å", "Se2": "3 Zr (1 at 2.67 and 2 at 2.70 Å)", "Se3": "1 Zr at 2.74 Å and 2 Sb at 2.75 Å"}, "shortest_distances_of_other_pairs_Å": {"Zr–Zr": 3.74, "Sb–Sb": 3.77, "Zr–Sb": 3.91}, "lowest_mixture_of_other_formulas": [{"formula": "ZrSe2", "space_group": "P-3m1", "share_of_atoms": 0.5, "formation_energy_eV_per_atom": -1.57, "structure_is_from": "the Materials Project"}, {"formula": "Sb2Se3", "space_group": "Pnma", "share_of_atoms": 0.278, "formation_energy_eV_per_atom": -0.289, "structure_is_from": "the Materials Project"}, {"formula": "ZrSe3", "space_group": "P2_1/m", "share_of_atoms": 0.222, "formation_energy_eV_per_atom": -1.243, "structure_is_from": "the Materials Project"}], "energy_above_that_mixture_meV_per_atom": 56}, "notes_on_the_results": {"notes": ["Through its 6 Se, Zr shares edges with 4 Zr and 2 Sb. Through its 6 Se, Sb shares edges with 4 Zr and 2 Sb.", "The strongest bonds, judged by their lengths, form layers, and the shortest contact between those is Se–Se at 3.63 Å.", "The formation energy is relative to ω-Zr (lower in r²SCAN+rVV10 than its usual form), rhombohedral Sb and trigonal Se.", "No lower state came from starting with parallel spins."]}, "run_times": {"relaxation_and_ground_state": ["The learned potential PET-MAD, first guess at the structure, which DFT may not use (9 atoms): 13 s on 4 vCPUs (AMD EPYC).", "r²SCAN+rVV10 single point, 2 runs (9 atoms): 14 s (36 k-points, spin-polarised) and 15 s (150 k-points, light settings) on 4 vCPUs (AMD EPYC).", "r²SCAN+rVV10 single point, 2 runs (9 atoms, 150 k-points, spin-polarised, light settings): 7 to 11 s each on 16 vCPUs (AMD EPYC).", "r²SCAN+rVV10 relaxation, 2 runs (9 atoms): 18 s (160 k-points, 8 steps) and 18 s (392 k-points, 4 steps) on 16 vCPUs (AMD EPYC).", "r²SCAN+rVV10 single point with band energies (9 atoms, 225 k-points, bands at 282 k-points): 16 s on 16 vCPUs (AMD EPYC).", "r²SCAN+rVV10 single point with density of states (9 atoms, 96 k-points, 768-point k-mesh for the density of states): 14 s on 16 vCPUs (AMD EPYC).", "r²SCAN+rVV10+SOC single point with density of states (9 atoms, 96 k-points, 768-point k-mesh for the density of states): 39 s on 16 vCPUs (AMD EPYC).", "Together these used 36 vCPU-minutes."]}}